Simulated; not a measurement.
{"formula": "Y2BiO2", "space_group": "I4/mmm", "property": "a calculation that gave no result", "of": {"calculation": "quasi-harmonic phonons", "settings": {"functional": "r2SCAN", "axes": true}}, "method": {"name": "quasi-harmonic phonons, for the crystal as relaxed in r²SCAN", "program": "dft"}, "structure": {"cell": {"a": 3.869, "c": 13.491}, "sites": [["Y", "4e", 0, 0, 0.3314], ["Bi", "2a", 0, 0, 0], ["O", "4d", 0, 0.5, 0.25]], "relaxed_in": "r²SCAN", "starting_structure": "a calculated one from the Materials Project"}, "ground_state": {"method": "r²SCAN", "program": "dft", "energy_above_hull_meV_per_atom": 0, "magnetic_order": "none"}, "notes_on_the_results": {"notes": ["The expansion isn't settled, since at the volume that the crystal has at rest there is an imaginary mode of 13i cm⁻¹ at q = (1/4, 0, 3/4), which has 91% of its kinetic energy on Bi. The energy's lowest curvature along any of the modes is −0.123 eV/Å², which here the atoms' finite shifts or the k-points could feign, so whether the crystal is unstable isn't known. Also, in the learned potentials PET-OMAD, PET-MAD and PET-OMat, which relax the structure in place of DFT, the crystal has imaginary modes of 34i, 24i and 36i cm⁻¹ at rest or under a slight strain, and in DFT a frozen phonon at q = (1/4, 1/4, 0) that moves Bi the furthest lowers its energy by only 1.1 meV per atom with nothing relaxed. With little or no gap, the k-points can feign a fall of several meV per atom, and we trust one only from 10, so whether the crystal is unstable isn't known. Wavevectors q are in the reciprocal axes of the conventional cell."]}, "run_times": {"this_calculation": ["The learned potential PET-OMAD, relaxation, and quasi-harmonic phonons in supercells (5-atom unit cell): 59 s on 4 vCPUs (AMD EPYC).", "The learned potential PET-MAD, relaxation, and quasi-harmonic phonons in supercells (5-atom unit cell): 75 s on 4 vCPUs (AMD EPYC).", "The learned potential PET-OMat, relaxation, and quasi-harmonic phonons in supercells (5-atom unit cell): 62 s on 4 vCPUs (AMD EPYC).", "The learned potential PET-MAD, search for soft phonons and shears in small supercells, with nothing relaxed (5-atom unit cell, 18 irreducible q-points): 45 s on 4 vCPUs (AMD EPYC).", "The learned potential PET-OMat, search for soft phonons and shears in small supercells, with nothing relaxed (5-atom unit cell, 18 irreducible q-points): 38 s on 4 vCPUs (AMD EPYC).", "r²SCAN single point, 151 runs: from 10 s (20 atoms, 288 k-points) to 38 s (20 atoms, 96 k-points) on 16 vCPUs, summing to 56 min.", "r²SCAN single point, 14 runs (5 atoms, 972 k-points): 8 to 18 s each on 4 vCPUs (AMD EPYC), summing to 2.8 min.", "Together these used 15 vCPU-hours."]}}